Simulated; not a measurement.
{"material": "P-62m TaN(10-10) on P6₃/mmc Hf₃Al₃C₅(0001)", "family": "joints between two conductors", "design": {"substrate": "Hf3Al3C5", "film": "TaN", "fit": 1}, "method": "One abrupt interface between two stoichiometric slabs in vacuum, at 0 K, with the film strained to the substrate. Indices are on the axes of each space group's standard setting. Each crystal was relaxed beforehand in r²SCAN+rVV10 in VASP. The learned potential PET-MAD ranked its faces and endings, and with D3 chose the arrangement, and but for magnetic metals and some other magnets set the film's thinning and inner displacements and each slab's far face, which DFT holds as they are. r²SCAN+rVV10 in our DFT code (PAW, 480 eV, dipole correction) relaxed up to 6 Å on each side of the interface, and the same atoms of each slab alone, for up to three pairs of endings. The values are those of the pair with the highest work of separation less the cost of its two cuts, which is the potential's less what the bare slabs gain in DFT.", "check_against_measurements": {"summary": "The works were compared with published values for 30 pairs. The 6 pairs of solid elements, whose values rest on estimated surface energies, were 0.27 J/m² off (root mean square), but the 24 of a metal on a carbide, nitride or boride, mostly measured as liquid drops and then raised by 28% (the median by which the solid metals' calculated surface energies exceed their liquids' measured surface tensions), were 1.3 J/m² too high on average, and their differences hardly beat predicting none (1.15 against 1.26 J/m²). The work functions of 41 faces, nearly all of elements, were 0.31 eV off, and 0.11 eV too low on average. Works between other compounds, and the distance, are unchecked. About a fifth of the library was added after this comparison: most of its magnets, ordered alloys and semimetals, every crystal of over 24 atoms, and those with Pr, Nd or a noble gas.", "properties": {"work of separation": {"bar": "missed, with an error in a change of 1.18 J/m², against a bar of 0.45 and 1.44 for predicting no change", "least_change_taken_as_resolved": "1.45 J/m²"}, "contact potential": {"bar": "missed, with an error in a change of 0.41 eV, against a bar of 0.30 and 0.82 for predicting no change", "least_change_taken_as_resolved": "0.45 eV"}}}, "warnings": ["Nothing tests how far the two crystals would react in time, or whether this interface could be grown. Other faces, endings or oxygen contents can give very different values."], "caution": "Some of these results are doubtful; see the notes after them.", "substrate": {"formula": "Hf3Al3C5", "space_group": "P6_3/mmc", "lattice_lengths_A": [3.312, 3.312, 27.327], "face": "(0001)", "cells_in_the_ending": 1, "outer_planes_before_relaxing": "Al, C at 0.7 Å, Hf at 2.2 Å", "on_the_relaxed_bare_face": "each element's outermost atom lies at a depth of 0.0 Å for Al, 0.6 Å for C and 2.2 Å for Hf", "bare_work_function_eV": 3.27}, "film": {"formula": "TaN", "space_group": "P-62m", "lattice_lengths_A": [5.193, 5.193, 2.905], "face": "(10-10)", "cells_in_the_ending": 1, "outer_planes_before_relaxing": "TaN, TaN at 1.8 Å", "on_the_relaxed_bare_face": "each element's outermost atom lies at a depth of 0.0 Å for N and 0.6 Å for Ta", "note": "The lattice lengths are the unstrained crystal's, and the bare levels the strained film's.", "bare_work_function_eV": 4.73}, "fit": "2 cells of TaN(10-10) on 3 of Hf₃Al₃C₅(0001), with [1-213] along [1-100], in 28.5 Å² and 69 atoms; the film is strained by −1.3% and −4.3% in the plane and +2.5% along its normal", "values": {"work_of_separation_J_per_m2": 3.91, "shortest_distance_across_A": 1.86, "contact_potential_eV": 1.46}, "standard_errors": {}, "definitions": {"work_of_separation_J_per_m2": "The energy to part the interface into two relaxed slabs, with the film still strained.", "shortest_distance_across_A": "The shortest distance between an atom of the substrate and one of the film.", "contact_potential_eV": "The film's work function less the substrate's, on the bare faces that join."}, "search": ["the learned potential PET-MAD, with D3's dispersion, relaxed 48 placings of 6 pairs of endings, and has a work of separation of 3.82 J/m² for this one", "Hf₃Al₃C₅ ends, before relaxing and in one cell of its face, in Al, C at 0.7 Å, Hf at 2.2 Å", "TaN ends, before relaxing and in one cell of its face, in TaN, TaN at 1.8 Å"], "other_endings": ["in the same DFT with TaN ending in TaN, TaN at 1.4 Å, TaN at 3.0 Å, which ranks 0.36 J/m² behind: contact potential +1.41 eV and work of separation 3.39 J/m², with a bare work function of 4.68 eV for TaN and N–Al nearest across (its joined cell's furthest atom, of Al, moved 0.34 Å)", "in the same DFT with TaN ending in TaN, TaN at 1.6 Å, TaN at 2.9 Å, which ranks 0.45 J/m² behind: contact potential +0.56 eV and work of separation 3.37 J/m², with a bare work function of 3.83 eV for TaN and N–Al nearest across (its joined cell's furthest atom, of Al, moved 0.35 Å)"], "bonding": "shortest distance across 1.86 Å (N–Al, the film's atom first); contacts within 1.17 times their covalent radii and 0.7 Å of both atoms' shortest: N–Al 7.0 per nm² at 1.86–1.90 Å, Ta–C 3.5 per nm² at 2.67 Å, Ta–Al 7.0 per nm² at 2.67–2.81 Å", "structure": {"cell_A": [[0.0, 5.737, 0.0], [-4.968, -2.868, 0.0], [0.0, 0.0, 40.32]], "symbols": "Al C Al C Hf C Hf C Hf C Al Al C Al C Hf C Hf C Hf C Al Al C Al C Hf C Hf C Hf C Al N Ta Ta N Ta N N Ta Ta N Ta N N Ta Ta N Ta N N Ta Ta N Ta N N Ta Ta N Ta N N Ta Ta N Ta N", "substrate_atoms": 33, "positions_from_the_learned_potential_A": [[-3.32, -0.0, 6.85], [-1.66, 0.95, 7.07], [-1.65, 0.96, 9.03], [-3.31, 0.0, 9.94], [-3.31, 1.91, 11.32], [-1.66, 0.96, 12.61], [-3.31, 0.0, 13.95], [-3.31, 1.91, 15.32], [-1.66, 0.97, 16.55], [-3.32, -0.01, 17.94], [-3.21, 1.83, 18.73], [-0.0, 5.73, 6.85], [-3.31, 3.82, 7.07], [-3.31, -1.91, 9.03], [-4.97, -2.87, 9.94], [-0.0, 1.91, 11.32], [-3.31, -1.91, 12.61], [-4.96, 2.86, 13.96], [-0.0, 1.91, 15.31], [-3.29, -1.89, 16.57], [-4.96, 2.86, 18.25], [-4.93, -0.88, 18.95], [-1.66, 2.87, 6.85], [-0.0, 3.82, 7.07], [-4.97, 0.96, 9.03], [-1.66, 2.87, 9.94], [-1.66, 4.78, 11.32], [0.0, 3.82, 12.61], [-1.66, 2.87, 13.94], [-1.66, -0.95, 15.31], [-0.02, 3.8, 16.59], [-1.66, 2.9, 17.98], [-1.75, -0.87, 18.83], [-0.28, 2.89, 33.47], [-2.17, 3.29, 33.05], [-2.25, 0.57, 31.75], [-1.25, 4.57, 31.61], [-2.22, 3.39, 30.11], [-0.21, 2.76, 29.89], [-1.46, -0.81, 28.85], [-0.98, 1.24, 28.58], [-1.0, 4.13, 27.04], [-4.97, -0.46, 27.05], [-3.47, -0.19, 25.51], [-1.46, -0.81, 25.25], [-0.2, 2.75, 24.2], [-2.22, 3.39, 24.0], [-2.29, 0.63, 22.25], [-1.28, 4.62, 22.53], [-2.24, 3.44, 21.07], [-0.28, 2.95, 20.55], [-2.76, 1.46, 33.47], [-4.65, 1.86, 33.05], [-4.73, -0.86, 31.75], [-3.74, 3.14, 31.61], [-4.71, 1.95, 30.11], [-2.69, 1.32, 29.89], [-3.94, -2.25, 28.85], [-3.47, -0.2, 28.58], [-3.48, 2.7, 27.04], [-2.48, 0.97, 27.05], [-0.98, 1.24, 25.51], [-3.94, -2.25, 25.25], [-2.68, 1.31, 24.18], [-4.71, 1.95, 24.0], [-4.76, -0.82, 22.29], [-3.76, 3.18, 22.53], [-4.8, 2.07, 21.04], [-2.86, 1.59, 20.53]], "relaxed_positions_A": [[-3.32, -0.0, 6.85], [-1.66, 0.95, 7.07], [-1.65, 0.96, 9.03], [-3.31, 0.0, 9.94], [-3.31, 1.91, 11.32], [-1.66, 0.96, 12.61], [-3.31, -0.0, 13.93], [-3.31, 1.91, 15.32], [-1.66, 0.96, 16.55], [-3.32, -0.01, 17.93], [-3.18, 1.82, 18.74], [-0.0, 5.73, 6.85], [-3.31, 3.82, 7.07], [-3.31, -1.91, 9.03], [-4.97, -2.87, 9.94], [-0.0, 1.91, 11.32], [-3.31, -1.91, 12.61], [-4.96, 2.86, 13.96], [0.0, 1.91, 15.32], [-3.29, -1.9, 16.55], [-4.92, 2.86, 18.35], [-4.89, -0.87, 19.01], [-1.66, 2.87, 6.85], [-0.0, 3.82, 7.07], [-4.97, 0.96, 9.03], [-1.66, 2.87, 9.94], [-1.66, 4.78, 11.32], [0.0, 3.82, 12.61], [-1.66, 2.87, 13.93], [-1.65, -0.96, 15.31], [-0.01, 3.78, 16.58], [-1.64, 2.88, 17.99], [-1.74, -0.88, 18.81], [-0.35, 2.98, 33.43], [-2.23, 3.37, 33.01], [-2.32, 0.65, 31.71], [-1.32, 4.66, 31.57], [-2.29, 3.47, 30.06], [-0.27, 2.84, 29.84], [-1.52, -0.73, 28.81], [-1.05, 1.32, 28.54], [-1.06, 4.21, 27.0], [-5.03, -0.38, 27.0], [-3.54, -0.1, 25.48], [-1.54, -0.7, 25.21], [-0.29, 2.87, 24.19], [-2.3, 3.49, 23.95], [-2.35, 0.67, 22.3], [-1.32, 4.67, 22.47], [-2.27, 3.46, 21.03], [-0.3, 3.0, 20.58], [-2.83, 1.54, 33.43], [-4.72, 1.94, 33.01], [-4.8, -0.78, 31.71], [-3.8, 3.22, 31.57], [-4.77, 2.03, 30.06], [-2.76, 1.41, 29.84], [-4.0, -2.17, 28.81], [-3.53, -0.12, 28.54], [-3.55, 2.78, 27.0], [-2.55, 1.06, 27.0], [-1.06, 1.34, 25.48], [-4.02, -2.14, 25.21], [-2.77, 1.43, 24.18], [-4.78, 2.06, 23.95], [-4.8, -0.77, 22.33], [-3.81, 3.23, 22.47], [-4.87, 2.15, 20.92], [-2.88, 1.6, 20.56]], "largest_force_eV_per_A": 0.019}, "notes_on_the_results": {"warnings": ["Hf₃Al₃C₅ has few states at its Fermi level, which its faces, strain or doping can therefore move, and it's calculated without spin–orbit coupling."]}, "run_times": ["structure search with the learned potential PET-MAD and D3 (69 atoms): 171 s on 16 vCPUs (AMD EPYC).", "r²SCAN+rVV10 relaxation of a slab in our DFT code, 7 runs (33 to 69 atoms): 62 to 564 s each on 16 vCPUs (Intel Xeon).", "r²SCAN+rVV10 single point of a slab in our DFT code, 7 runs (33 to 69 atoms): 74 to 848 s each on 16 vCPUs (Intel Xeon)."]}